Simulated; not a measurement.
{"formula": "Gd2FeCo2", "space_group": "Immm", "property": "Mössbauer parameters", "of": {"nucleus": "155Gd"}, "method": {"name": "r²SCAN", "program": "dft", "known_error": "In our tests its isomer shifts missed 17 measured ones by 0.02 mm/s on average, of a range of 0.7."}, "notes": ["The parameters are for atoms at rest. Velocities are for the γ ray of 86.5 keV. The coupling is eQVzz, for the ground level's tabulated quadrupole moment Q of +1270 mb (Stone, IAEA, INDC(NDS)-0833, 2021).", "The isomer shift is against a source in SmPd₃, from the density at the nucleus by a straight line that is fitted to the measured shifts of 17 sites. Thirteen of those sites are in closely related silicides, and none is in an oxide. In our tests on three metals, Vzz was 0.4 to 1.6 times the measured one.", "Spin–orbit coupling is left out, which can move the gradients at and beside Gd. In our tests it moved some heavy elements' by next to nothing, and Bi's in Bi₂Se₃ by over half.", "The gradients are those of the magnetic state, whose order, uneven filling of the orbitals or slight distortion can give a site a gradient or an asymmetry that the structure's symmetry forbids.", "The remaining notes are on the crystal's structure and ground state.", "r²SCAN puts the magnetic metals Cr, Fe and Co too low in energy beside many of their compounds, so one that has been made can seem unstable, most of all where that element is among its competing phases.", "r²SCAN can give a metal moments that are too large, or that the real one lacks, and can choose the wrong order."], "values": {"sites": {"Gd": {"isomer_shift_mm_per_s": 0.11, "quadrupole_coupling_mm_per_s": -6.06, "Vzz_1e21_V_per_m2": -13.8, "asymmetry": 0.51, "Vzz_axis": "along c"}}}, "structure": {"cell": {"a": 3.967, "b": 5.234, "c": 8.88}, "sites": [["Gd", "4i", 0, 0, 0.3016], ["Fe", "2b", 0, 0.5, 0.5], ["Co", "4g", 0, 0.262, 0]], "relaxed_in": "r²SCAN", "starting_structure": "a calculated one from the Alexandria database"}, "ground_state": {"method": "r²SCAN", "program": "dft", "energy_above_hull_meV_per_atom": 63, "magnetic_order": "ferrimagnetic"}, "notes_on_the_results": {"notes": ["No hyperfine field is given, since in our tests at Eu and Gd its contact part was 3 to 8 times the whole measured field."]}, "run_times": {"this_property": ["r²SCAN single point with electric field gradients, 2 runs (5 atoms, spin-polarised): 62 s (2,048 k-points) and 2.5 min (6,144 k-points) on 16 vCPUs (Intel Xeon)."]}}